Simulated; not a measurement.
{"formula": "Fe2CrBr8", "space_group": "Cm", "property": "orbital make-up of the electronic states", "method": {"name": "r²SCAN+U+rVV10 (U = 2.5 eV on Fe and 1 eV on Cr), with Löwdin's projections of the states", "program": "our DFT code", "known_error": "In our tests on eleven compounds of Cr to Ni, VASP's U, which acts on other orbitals than our DFT code's, gave the d states 1 to 9 points more of the valence edge, in one made the lowest empty state another band's, and moved the d states' centre up by up to 0.4 eV and the anion's p down by up to 0.6 in the five where those were compared, while another choice of orbitals often changes a share by 10 to 60% of itself."}, "notes": ["Our DFT code projects the states on free atoms' orbitals, made orthogonal by Löwdin's method, and our own script averages over energy, so counts and shares are approximate.", "A shell's centre is the mean energy of the middle 80% of its filled states, over all its element's atoms, and its marks are the means around their 10% and 90% points. Its count includes its share of the bonds, so a formally empty shell has one too.", "Energies are from the valence-band top, and states are counted down to −12 eV, or −17 for Cr 3d and Br 4p. A shell may have gaps between its marks, so its centre is a mean and needn't be a level. Weight in a distant band can pull a mark far out, and the centre too.", "The U lowers the filled states of the shell that it acts on and raises the empty ones, so these figures depend on its size.", "The shares of the highest filled and the lowest empty state are means over any states that are degenerate with them. Those within 0.3 eV can differ, since a flatter band nearby can outweigh that state.", "The rest of the states lies in shells that aren't named, such as most elements' outer s, or in no orbital, as between the atoms. Most metals' empty p shells aren't projected on, so their neighbours' counts and shares take in part of that weight.", "These states are calculated without spin–orbit coupling, which would split Br 4p.", "The remaining notes are on the crystal's structure and ground state.", "In our tests on five chlorides and bromides, the gap in r²SCAN with a U was up to 1.5 eV too narrow.", "r²SCAN+U+rVV10 can choose the wrong magnetic order, or give one to a crystal that really has none.", "With a U, an order of the d orbitals can distort a crystal far more than it really does."], "caution": "The crystal's structure or ground state is in some doubt; see the notes after the results.", "structure": {"cell": {"a": 13.525, "b": 7.598, "c": 6.271, "beta": 90.87}, "sites": [["Fe", "2a", 0, 0, 0], ["Fe", "2a", 0.3347, 0, 0.1891], ["Cr", "2a", 0.164, 0, 0.5899], ["Br", "2a", 0.3238, 0, 0.7984], ["Br", "2a", 0.5012, 0, 0.2956], ["Br", "2a", 0.8367, 0, 0.8998], ["Br", "2a", 0.9979, 0, 0.3806], ["Br", "4b", 0.0886, 0.2352, 0.8324], ["Br", "4b", 0.2329, 0.2344, 0.3599]], "relaxed_in": "r²SCAN+U+rVV10 (U = 2.5 eV on Fe and 1 eV on Cr)", "starting_structure": "a calculated one from the Alexandria database"}, "values": {"filled_shells": {"Fe 3d": {"electrons_per_atom": 6.1, "centre_eV": -4.88, "lower_mark_eV": -7.1, "upper_mark_eV": -1.0}, "Cr 3d": {"electrons_per_atom": 4.6, "centre_eV": -2.82, "lower_mark_eV": -4.7, "upper_mark_eV": -1.4}, "Br 4p": {"electrons_per_atom": 5.4, "centre_eV": -2.36, "lower_mark_eV": -4.3, "upper_mark_eV": -0.8}}, "shares_within_0.3_eV_of_the_valence_band_top_percent": {"Fe 3d": 56, "Br 4p": 38, "Cr 3d": 4, "the rest": 2}, "shares_within_0.3_eV_of_the_conduction_band_bottom_percent": {"Fe 3d": 69, "Br 4p": 22, "Cr 3d": 7, "the rest": 3}, "shares_of_the_highest_filled_state_percent": {"Fe 3d": 77, "Br 4p": 20, "Cr 3d": 1, "the rest": 2}, "shares_of_the_lowest_empty_state_percent": {"Fe 3d": 53, "Cr 3d": 22, "Br 4p": 20, "the rest": 4}}, "ground_state": {"method": "r²SCAN+U+rVV10", "program": "our DFT code", "energy_above_hull_meV_per_atom": 100, "magnetic_order": "antiferromagnetic"}, "notes_on_the_results": {"notes": ["The remaining notes are on the crystal's structure and ground state.", "The crystal's relaxation began in space group C2/m with 11 atoms in the primitive cell, and didn't keep that symmetry.", "The electrons with a U may settle in several states, and this is the lowest that a search found in this cell."]}, "run_times": {"this_property": ["Our DFT code, r²SCAN+U+rVV10 single point with density of states (22 atoms, 48 k-points, 288-point k-mesh for the density of states, spin-polarised): 3.7 min on 16 vCPUs (Intel Xeon)."]}}